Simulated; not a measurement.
{"formula": "RbSnAs", "space_group": "P3m1", "property": "spin–orbit splittings at the band edges", "method": {"name": "r²SCAN with spin–orbit coupling", "program": "dft", "known_error": "In our tests on 11 semiconductors with no atom heavier than tellurium, r²SCAN's split-off energies were typically 5% under the measured ones (in Carrier and Wei, arXiv:cond-mat/0403409), while its gaps are usually too narrow, and its spin splittings have had only one test against measurement (Sakano et al., arXiv:1205.3005)."}, "notes": ["The bands, and so the gap, were made self-consistent with spin–orbit coupling, with no atom moved.", "Coordinates of k are in the reciprocal axes of the conventional cell."], "caution": "The crystal's structure or ground state is in some doubt; see the notes after the results.", "values": {"r²SCAN_gap_without_the_coupling_eV": 0.58, "r²SCAN_gap_with_the_coupling_eV": 0.53, "valence_top_at": "near k = (0.03, 0.03, 0.5)", "conduction_bottom_at": "near k = (0.01, 0, 0.5)", "valence_spin_splitting_meV": 61, "conduction_spin_splitting_meV": 18, "conduction_spin_splitting_coefficient_α_eV_Å": 0.75}, "structure": {"cell": {"a": 4.153, "c": 6.653}, "sites": [["Rb", "1a", 0, 0, 0], ["Sn", "1b", "1/3", "2/3", 0.4428], ["As", "1c", "2/3", "1/3", 0.6392]], "relaxed_in": "r²SCAN+rVV10", "starting_structure": "a calculated one from the Alexandria database"}, "ground_state": {"method": "r²SCAN+rVV10", "program": "dft", "energy_above_hull_meV_per_atom": 12, "magnetic_order": "none"}, "notes_on_the_results": {"notes": ["Without the coupling, neither edge is a threefold level that lies clear of the other bands, so no split-off energy is given.", "Spins at the valence edge: the band's two branches lie 61 meV apart. The edge lies 0.084 Å⁻¹ from A, where time reversal makes them meet, and 51 meV higher than the band there. The mean of the two branches is higher at the edge too, and without the coupling the edge already lies 0.09 Å⁻¹ from A. So it has been moved by something besides the splitting, and no linear coefficient describes it. Close to A the band's branches part by 2αk, with α of 0.70 eV Å across [0 0 1] and next to nothing along it, which doesn't count as the edge's.", "Spins at the conduction edge: the band's two branches lie 18 meV apart. The edge lies 0.012 Å⁻¹ from A, where time reversal makes them meet, and 3.9 meV lower than the band there. Near A they part by 2αk, with a linear coefficient α of 0.75 eV Å across [0 0 1] and next to nothing along it. The spins circle round the point at right angles to k, in Rashba's pattern. Their component along any one axis makes up at most 50% of their squared length, with each direction of k weighted by its splitting squared. Rashba's pattern makes up 100% of the spins' squared length, with the same weights.", "The remaining notes are on the crystal's structure and ground state.", "The crystal lies 12 meV per atom above another structure of this formula, one built by analogy with a form of KSnAs, in space group P6_3mc.", "At its size, the gap in r²SCAN+rVV10 is typically 20 to 40% too narrow, by our tests, and can be under half the real one."]}, "run_times": {"this_property": ["r²SCAN single point, 2 runs (3 atoms): 5 s (144 k-points) and 8 s (450 k-points) on 4 vCPUs (Intel Xeon).", "r²SCAN single point with band energies, 2 runs (3 atoms, 288 k-points): 6 s (bands at 19 k-points) and 18 s (bands at 173 k-points) on 4 vCPUs (Intel Xeon).", "r²SCAN+SOC single point with band energies (3 atoms, 196 k-points, with a search for the band edges over many further k-points): 23 s on 4 vCPUs (Intel Xeon).", "Together these used 4.0 vCPU-minutes."]}}